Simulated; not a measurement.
{"property": "hyperfine couplings of a paramagnetic defect, as ESR and ENDOR would see them", "host": "silicon", "formula": "Si", "defect": "Zn on a site of Si next to a vacancy of Si", "symbol": "Zn_Si–v_Si", "charge": -1, "spin_S": "1/2", "method": "Every coupling is calculated by DFT, and not measured, in the plane-wave PAW program VASP 6.6.1 (a patched build), with the tensors as in Szász, Hornos, Marsman and Gali (Phys. Rev. B 88, 075202). Each is under its method's name: the screened hybrid HSE06; DD-PBE0, an unscreened hybrid with a share of 1/ε∞ = 0.089 of exact exchange (with ε∞ from HSE06 in our DFT code); the meta-GGA r²SCAN; or the GGA PBEsol. With less exact exchange a trapped carrier tends to spread further. The cell has 216 sites, on r²SCAN's lattice from our DFT code, with the Γ point alone, a cutoff of 400 eV and the PAW files Si_GW and Zn_GW. The starting structure and the spin came from an earlier search over sites, shapes and spins, in r²SCAN and HSE06 in our DFT code. That state was first relaxed more tightly in HSE06 in that program. HSE06 relaxed it at that spin, aiming at forces under 0.05 eV/Å. Each method was then made self-consistent at that one structure and spin, from HSE06's orbitals. To show the one k-point's error, which is probably smaller in the hybrids, PBEsol was also run on a 2×2×2 Monkhorst–Pack mesh. It leaves out the frozen core's polarisation at Si and Zn. The calculation is scalar-relativistic, with no spin–orbit coupling, and so has no g shift and no orbital term. It has no vibrations either. Nuclear spins, moments and abundances are from EasySpin's table, after Stone (IAEA INDC(NDS)-0658 and 0650). For Zn the quadrupole moment is from Stone's later table (INDC(NDS)-0833).", "lab_check": "For nuclei other than transition-metal guests' own, the method passed its check against 73 measured couplings of 45 centres: HSE06's median error in a coupling's size was 7%, with 65 within 30%. DD-PBE0's was 7%, r²SCAN's 10% and PBEsol's 19%. HSE06's median error in 16 measured quadrupole couplings' sizes was 8%, and 58 of 71 centres had the point group of their source's model. Signs weren't checked, and many of the measured values were read from abstracts or from others' tables. Another 8 measured centres have no finished calculation.", "known_error": "In tests in HSE06 on a few centres, the largest coupling of the atom with the most spin changed by up to 7% in a cell twice as large (5 centres, in SiC, AlN, Si₃N₄ and HfO₂), by up to 3% with a higher cutoff and finer grids (9 centres), and by under 1% when relaxed further (10). In the first two of those tests, weaker couplings changed by up to 11% and 6%. All of those were at the Γ point. For five more centres in smaller cells of InGaZnO₄, In₂O₃ and ZnO, three of them at a mean-value point, the higher cutoff and finer grids changed none by over 4%. In narrower gaps the spin reaches further, and the errors are larger: for Se⁺ in Si, in PBEsol, 512 sites on a mesh changed the nearest Si's coupling by about 20%, and a weaker one by over a factor of two. Each PAW file was tested on a few small radicals or free ions, against all-electron X2C in PySCF in the same functional, with the coupling's operator by our own code. Each isotope below has VASP's error in a for the worst test with s-like spin, and for the worst with pure p or d spin, whose a comes from polarisation alone, where there was such a test. Those errors are percentages of the all-electron HSE06 value, and a positive one lies on the side away from zero. With p or d spin, much of r²SCAN's and PBEsol's difference from HSE06 in a is this error in the core's treatment, so b and the atoms' spins compare the functionals more fairly. The field gradients weren't tested in that way. Quadrupole couplings of B, Zn, Ga, Ge and In may be somewhat off. Searching 61 defects again, with three times the random moves, found a lower state at 7 of their 183 stable charges (4%).", "definitions": "Couplings are for H = S·A·I, with the state's whole spin S, and include the sign of the isotope's magnetic moment. The isotropic part a is the contact term. The axial part b is half of the dipolar principal value of largest size, so an axial tensor has a + 2b along its axis and a − b across it. At g = 2, 28.0 MHz splits a line by 1 mT. Vzz is the electric field gradient's principal value of largest size, and η is |Vxx − Vyy|/|Vzz|. In the methods other than HSE06, b and Vzz are from the principal values whose axes lie nearest to HSE06's. An atom's spin is the net spin, in electrons, of all the space that is nearer to it than to any other atom, so a vacancy's is shared among its neighbours. The parts by angular momentum are those within its PAW sphere, which misses much of a diffuse orbital and can take in some of a neighbour's. Places are in Å from the defect's middle. They and the axes are in the Cartesian frame of the primitive cell below. A small v is a vacancy.", "notes": ["In PBEsol on the mesh a level is partly filled, or a filled one lies above an empty one, so there the state isn't a gapped ground state at this spin."], "structure_in_HSE06": {"in_words": "One Zn lies between the sites, with 6 Si at 2.74 to 2.76 Å. A 4-fold site of Si is empty, 1.18 Å from the Zn. A 4-fold site of Si is empty, 1.18 Å from the Zn. The two empty sites are 2.36 Å apart.", "atoms_as_element_x_y_z_spin": ["Zn 0.00 0.00 0.00 0.00", "Si -1.90 -0.67 -1.86 0.05", "Si -1.90 1.86 0.67 0.05", "Si 1.90 0.67 1.86 0.05", "Si 1.90 -1.86 -0.67 0.05", "Si -0.68 -1.89 1.89 0.19", "Si 0.68 1.89 -1.89 0.19"]}, "spin_on_all_atoms_by_element": {"HSE06": {"Si": 0.99, "Zn": 0.0}, "DD-PBE0": {"Si": 0.99, "Zn": 0.01}, "r²SCAN": {"Si": 1.0, "Zn": 0.0}, "PBEsol": {"Si": 0.98, "Zn": 0.02}, "PBEsol on the mesh": {"Si": 0.98, "Zn": 0.02}}, "isotopes": {"⁶⁷Zn": {"I": "5/2", "γ/2π_MHz/T": 2.669, "Q_barn": 0.122, "natural_abundance_percent": 4.1, "tests_on_radicals": {"with s-like spin": {"all_electron_a_in_HSE06_MHz": 577, "VASP's_error_percent": {"HSE06": -2, "r²SCAN": -1, "PBEsol": 0}}, "VASP's_error_in_b_in_HSE06_percent": 3}}, "²⁹Si": {"I": "1/2", "γ/2π_MHz/T": -8.465, "natural_abundance_percent": 4.6832, "tests_on_radicals": {"with s-like spin": {"all_electron_a_in_HSE06_MHz": -416, "VASP's_error_percent": {"HSE06": 1, "r²SCAN": -5, "PBEsol": 2}}, "with pure p spin": {"all_electron_a_in_HSE06_MHz": -145, "VASP's_error_percent": {"HSE06": 3, "r²SCAN": -15, "PBEsol": 8}}, "VASP's_error_in_b_in_HSE06_percent": -1}}}, "about_the_shells": "No symmetry was imposed on the runs. The approximate point group has those of the crystal's operations that keep the nearby atoms within 0.07 Å (0.2 Å in a flexible network, if its bonds match), and the main spins and their couplings within 15%, in HSE06 or on a mesh if one was run. Spins and tensors are averaged over it, since the supercell and its k-point often have less symmetry than the defect. Where they split like nuclei by more than that, the group found is too low. A shell is the nuclei of one element that lie about as far from the defect's middle and whose principal values match within about 5% of the largest, by symmetry or by chance. Its values are their mean, and its place, neighbours and axis are those of one of them. Only the defect's own atoms, those with the most spin and the most strongly coupled are given, and none that lies nearly as close to the defect's image in the next cell. The values are for one frozen structure, whose spin can be gathered on fewer atoms than ESR finds. A real centre that hops or tunnels between like distortions shows their average, and one on another of the host's sites may differ.", "approximate_point_group": "C2h", "shells": [{"nucleus": "⁶⁷Zn", "count": 1, "role": "the defect's own", "place_Å": "0.00 0.00 0.00", "from_the_nearest_atom_with_the_most_spin_Å": 2.75, "neighbours": "6 Si at 2.74 to 2.76 Å", "spin_on_each_atom": {"HSE06": 0.004, "DD-PBE0": 0.015, "r²SCAN": 0.002, "PBEsol": 0.021, "PBEsol on the mesh": 0.023}, "spin_in_its_sphere_in_HSE06": {"s": -0.011, "p": -0.011, "d": 0.023}, "isotropic_a_MHz": {"HSE06": -46.0, "DD-PBE0": -33.1, "r²SCAN": -44.9, "PBEsol": -17.6, "PBEsol on the mesh": -20.5}, "axial_b_MHz": {"HSE06": 1.78, "DD-PBE0": 1.94, "r²SCAN": 1.83, "PBEsol": 1.65, "PBEsol on the mesh": 0.84}, "principal_values_in_HSE06_MHz": [-48.8, -46.7, -42.4], "axis_of_b_in_HSE06": "0.14 0.70 -0.70", "quadrupole_coupling_eQVzz/h_MHz": {"HSE06": -3.36, "DD-PBE0": -3.46, "r²SCAN": -3.7, "PBEsol": -2.7, "PBEsol on the mesh": -0.83}, "η_in_HSE06": 0.29}, {"nucleus": "²⁹Si", "count": 2, "role": "the one with the most spin in HSE06", "place_Å": "-0.68 -1.89 1.89", "neighbours": "3 Si at 2.35 to 2.40 Å and 1 Zn at 2.75 Å", "spin_on_each_atom": {"HSE06": 0.195, "DD-PBE0": 0.175, "r²SCAN": 0.186, "PBEsol": 0.128, "PBEsol on the mesh": 0.11}, "spin_in_its_sphere_in_HSE06": {"s": 0.028, "p": 0.068, "d": -0.001}, "isotropic_a_MHz": {"HSE06": -249, "DD-PBE0": -225, "r²SCAN": -248, "PBEsol": -187, "PBEsol on the mesh": -151}, "axial_b_MHz": {"HSE06": -21.5, "DD-PBE0": -19.0, "r²SCAN": -20.0, "PBEsol": -13.3, "PBEsol on the mesh": -11.3}, "principal_values_in_HSE06_MHz": [-292, -228, -227], "axis_of_b_in_HSE06": "0.59 0.57 -0.57"}, {"nucleus": "²⁹Si", "count": 4, "caution": "Some of these results are doubtful; see the notes after them.", "place_Å": "-1.90 -0.67 -1.86", "from_the_nearest_atom_with_the_most_spin_Å": 3.63, "neighbours": "3 Si at 2.36 to 2.40 Å and 1 Zn at 2.74 Å", "spin_on_each_atom": {"HSE06": 0.049, "DD-PBE0": 0.045, "r²SCAN": 0.049, "PBEsol": 0.037, "PBEsol on the mesh": 0.066}, "spin_in_its_sphere_in_HSE06": {"s": 0.007, "p": 0.017}, "isotropic_a_MHz": {"HSE06": -61.8, "DD-PBE0": -57.1, "r²SCAN": -65.1, "PBEsol": -53.5, "PBEsol on the mesh": -92.2}, "axial_b_MHz": {"HSE06": -5.38, "DD-PBE0": -4.89, "r²SCAN": -5.15, "PBEsol": -3.8, "PBEsol on the mesh": -6.52}, "principal_values_in_HSE06_MHz": [-72.6, -56.9, -55.9], "axis_of_b_in_HSE06": "0.67 0.57 0.47", "notes_on_the_results": {"caution": ["Between the one k-point and the mesh, PBEsol differs by over a third in this shell's largest hyperfine coupling, so every method is rough there."]}}, {"nucleus": "²⁹Si", "count": 4, "place_Å": "-3.41 -4.77 2.05", "from_the_nearest_atom_with_the_most_spin_Å": 3.97, "neighbours": "4 Si at 2.35 to 2.36 Å", "spin_on_each_atom": {"HSE06": 0.019, "DD-PBE0": 0.02, "r²SCAN": 0.02, "PBEsol": 0.018, "PBEsol on the mesh": 0.013}, "spin_in_its_sphere_in_HSE06": {"s": 0.001, "p": 0.008}, "isotropic_a_MHz": {"HSE06": -12.0, "DD-PBE0": -10.6, "r²SCAN": -13.3, "PBEsol": -6.19, "PBEsol on the mesh": -11.7}, "axial_b_MHz": {"HSE06": -2.78, "DD-PBE0": -2.75, "r²SCAN": -2.81, "PBEsol": -2.36, "PBEsol on the mesh": -1.66}, "principal_values_in_HSE06_MHz": [-17.6, -9.41, -9.11], "axis_of_b_in_HSE06": "0.59 0.57 -0.57"}, {"nucleus": "²⁹Si", "count": 2, "place_Å": "0.68 4.72 -4.72", "from_the_nearest_atom_with_the_most_spin_Å": 4.01, "neighbours": "4 Si at 2.36 to 2.38 Å", "spin_on_each_atom": {"HSE06": 0.014, "DD-PBE0": 0.014, "r²SCAN": 0.014, "PBEsol": 0.01, "PBEsol on the mesh": 0.011}, "spin_in_its_sphere_in_HSE06": {"s": 0.001, "p": 0.005}, "isotropic_a_MHz": {"HSE06": -11.0, "DD-PBE0": -10.7, "r²SCAN": -13.2, "PBEsol": -9.51, "PBEsol on the mesh": -11.6}, "axial_b_MHz": {"HSE06": -1.92, "DD-PBE0": -1.81, "r²SCAN": -1.89, "PBEsol": -1.23, "PBEsol on the mesh": -1.05}, "principal_values_in_HSE06_MHz": [-14.8, -9.19, -8.93], "axis_of_b_in_HSE06": "0.53 0.60 -0.60"}], "agreement_between_methods": {"about": "Each is against HSE06. The overlap is 1 − Σ|s − s′|/Σ(|s| + |s′|) over all atoms, and is 1 where their spins are the same. The counts and the mean are over the shells above that have a principal value of 5 MHz or more in HSE06, and the mean is of the changes' sizes, in the principal value whose axis lies nearest to that of HSE06's largest.", "DD-PBE0": {"overlap_of_the_atoms'_spins": 0.94, "shells_with_the_same_sign_of_a": "5 of 5", "same_strongest_shell": true, "mean_change_in_the_largest_principal_value_percent": 11}, "r²SCAN": {"overlap_of_the_atoms'_spins": 0.97, "shells_with_the_same_sign_of_a": "5 of 5", "same_strongest_shell": true, "mean_change_in_the_largest_principal_value_percent": 6}, "PBEsol": {"overlap_of_the_atoms'_spins": 0.8, "shells_with_the_same_sign_of_a": "5 of 5", "same_strongest_shell": true, "mean_change_in_the_largest_principal_value_percent": 32}}, "host_crystal": {"space_group": "Fd-3m", "primitive_cell_Å": ["0.0000 2.7221 -2.7221", "-2.7221 -2.7221 0.0000", "0.0000 2.7221 2.7221"], "supercell_matrix": [[-3, -6, -3], [-3, 0, 3], [-3, 0, -3]], "nearest_image_Å": 16.3}, "run_times": ["a rough start in PBEsol or PBEsol+U, an HSE06 relaxation, and the couplings in HSE06 and then in the three other methods, and in PBEsol on a mesh, in VASP (215 atoms): 3,379 s on 32 vCPUs (Intel Xeon)."]}